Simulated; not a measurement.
{"step": "Mo(C6H6)(CO)2* → Mo(C6H6)(CO)* + CO*", "abbreviations": {"C6H6": "benzene, C6H6"}, "face": "Mo(110)", "about": "Part of a network of reactions for the thermal atomic layer deposition of Mo on itself. The slab was cut from the crystal at rev-vdW-DF2's lattice (a = 3.149 Å), and is 6.7 Å thick, with its lowest 50% of atoms held. In rev-vdW-DF2's tests of this slab with Cl, CO and an adatom, a finer k-mesh than the energies' moved an energy of adsorption by up to 0.03 eV (1.5%), a wider cell (where the site was the same) by 0.02 eV (0.8%), and more held layers by 0.02 eV (0.9%), where the percentages are of those energies' mean size. ", "method": "Plane-wave PAW DFT in our DFT code. rev-vdW-DF2 made the structures and vibrations, from starts that learned potentials proposed, and r²SCAN+rVV10, optB88-vdW and RPBE are single points on those structures. optB88-vdW is close kin to rev-vdW-DF2, so their agreement shows little, and RPBE has no dispersion, so it binds large fragments too weakly. A star marks what is adsorbed. Each fragment is alone in its cell on a clean face, where a film that grows is crowded and rough. Energies are electronic, with no zero-point energy unless they say so. The slab is Mo100, with its lowest 50 atoms held, in a cell of 1.75 nm² by 25 Å, with a dipole correction. Its k-mesh is 2×2 shifted for structures and 3×3 for energies, which are extrapolated from a Gaussian smearing of 0.2 eV. Each energy had a search for lower electronic states. rev-vdW-DF2's also tested for a magnet, and the other methods have spin only where it found one. Wavenumbers are with the slab held still, so by the reduced mass the stretch of a bond to one of its atoms is too low, by up to about half where that atom is much the lighter. Reactants and products are each at their lowest found, and apart, from runs that aren't among those timed here. Atoms count as bonded within 1.22 times the sum of their covalent radii plus 0.1 Å, and hollows of different stacking aren't told apart.", "search": "The learned potential PET-MAD began 18 scans and 40 guesses with the bonds half made, and refined the lowest, which it also tried at 24 other places. Another learned potential climbed from 32 copies of the lowest tops. DFT tried 4 of the lowest paths, and a lower one may exist. Moves between sites and conformers are taken to be faster than the step. One calculator jumped between all these structures, which is the likely cause of any warning on its trajectory's energy.", "known_errors": ["Against 15 barriers of small molecules on Ru, Rh, Ir and NiAl, derived from measurements (three are those of functionals that match molecular beams, one of them RPBE), the mean absolute error was 0.41 eV (46% of the mean size) in rev-vdW-DF2, 0.50 (55%) in r²SCAN+rVV10, 0.35 (39%) in optB88-vdW and 0.16 (18%) in RPBE. On average rev-vdW-DF2 put the 7 from the gas 0.56 eV (77%) too low, the 5 splittings on the surface 0.29 eV (31%) too low and the 3 recombinations 0.28 eV (22%) too high. In rev-vdW-DF2, 29 differences between them of over 0.2 eV (0.87 on average) were 58% off, and 86% had the right sign. So rev-vdW-DF2 missed our pass mark (0.2 eV and 25%, with differences under 50% off and 85% right in sign). RPBE met it. Trends between faces are barely tested. No measured case had a halogen, a precursor or a large ligand, or was on Mo or a silicide.", "In all 26 whole reactions that were checked against tabulated enthalpies (of metal halides, carbonyls and RuO₄), all four methods put the way from the gaseous precursor to the film too far uphill, by a mean 1.6 to 1.9 eV a molecule (47% to 57% of the mean size). Their spread doesn't show this error, and how it's shared among the steps is unknown.", "A random 162 steps were searched again on PET-MAD alone, about three times as hard and from another seed. In rev-vdW-DF2 its top was over 0.1 eV lower (about 14% of a typical barrier) in 24, and that much higher in 11. Only 10 of the lower ones were converged saddles that lead to the products, and those were at most 0.5 eV lower.", "As a test of the program alone, VASP made r²SCAN+rVV10 single points on the same structures for 1099 steps of smaller fragments without spin. Its barriers differed from our DFT code's by a mean 0.004 eV (0.6% of their mean size), and by at most 0.03."], "outcome": "The top is a saddle that was converged on DFT's forces, with a negative curvature along its mode. DFT relaxations from its two sides gave the structures before and after it. Those could stop at 0.05 eV/Å, so either may be a shelf and no true minimum.", "top_above_the_reactants_eV": {"rev-vdW-DF2": 0.61, "r²SCAN+rVV10": 0.63, "optB88-vdW": 0.59, "RPBE": 0.57, "range": "0.06 eV, 10% of their mean size (0.04 eV without RPBE)"}, "reaction_energy_eV": {"rev-vdW-DF2": -0.06, "r²SCAN+rVV10": -0.12, "optB88-vdW": 0.05, "RPBE": 0.29, "range": "0.41 eV, 315% of their mean size (0.17 eV without RPBE)", "signs": "differ"}, "rates": {"about": "By transition-state theory, at kT/h over the highest in free energy of the top and the two sides, with no tunnelling, diffusion or count of equivalent paths. Where two fragments meet, a constant is per site, and is to be multiplied by both coverages. The adsorbate's atoms vibrate harmonically on a rigid slab, with imaginary modes and those under 50 cm⁻¹ raised to that, which understates the entropy of what is loosely bound.", "°C": [200, 300, 400], "forward": {"rev-vdW-DF2_zero_point_change_to_the_top_eV": -0.02, "rev-vdW-DF2_prefactor_over_the_top_at_300_°C_per_s": "7.0e+12", "log10_rate_constant_per_s": {"rev-vdW-DF2": [6.5, 7.6, 8.4], "r²SCAN+rVV10": [6.3, 7.5, 8.3], "optB88-vdW": [6.7, 7.8, 8.6], "RPBE": [6.9, 8.0, 8.7], "range": [0.6, 0.5, 0.4], "range_without_RPBE": [0.4, 0.3, 0.3]}}, "backward": {"rev-vdW-DF2_zero_point_change_to_the_top_eV": 0.13, "rev-vdW-DF2_prefactor_over_the_top_at_300_°C_per_s": "6.2e+12", "log10_rate_constant_per_s": {"rev-vdW-DF2": [4.2, 5.7, 6.7], "r²SCAN+rVV10": [3.4, 5.0, 6.2], "optB88-vdW": [5.6, 6.9, 7.7], "RPBE": [8.4, 9.2, 9.7], "range": [5.0, 4.2, 3.5], "range_without_RPBE": [2.2, 1.9, 1.5]}}}, "in_rev-vdW-DF2": {"apart": {"Mo(C6H6)(CO)2*": "Mo to 4 Mo; C to 3 Mo (×2); O to 2 Mo (×2)", "Mo(C6H6)(CO)*": "Mo to 4 Mo; C to 1 Mo (×3); C to 2 Mo (×3); C to 3 Mo; O to 1 Mo", "CO*": "C to 2 Mo; O to 1 Mo"}, "along_the_path": {"before": {"eV_against_the_top_on_the_structures_mesh": -0.65, "parting_Mo1–C14_Å": 2.15, "bonded": "Mo to 4 Mo; C to 3 Mo (×2); O to 2 Mo (×2)"}, "top": {"eV_against_the_top_on_the_structures_mesh": 0.0, "parting_Mo1–C14_Å": 3.22, "bonded": "Mo to 4 Mo; C to 4 Mo; O to 2 Mo (×2); C to 3 Mo"}, "after": {"eV_against_the_top_on_the_structures_mesh": -0.03, "parting_Mo1–C14_Å": 3.59, "bonded": "Mo to 4 Mo; C to 3 Mo (×2); O to 2 Mo (×2)"}}, "at_the_top": {"bonds_to_the_slab_Å": {"Mo1–Mo(s)": [2.51, 2.69, 2.93, 3.23], "C14–Mo(s)": [2.0, 2.19, 2.48, 2.56], "O15–Mo(s)": [2.26, 2.28], "C16–Mo(s)": [2.13, 2.27, 2.27], "O17–Mo(s)": [2.15, 2.31]}, "own_bonds_Å": {"Mo1–C2": 2.32, "Mo1–C4": 2.33, "C2–C4": 1.42, "Mo1–C6": 2.37, "C4–C6": 1.42, "Mo1–C8": 2.38, "C6–C8": 1.42, "Mo1–C10": 2.33, "C8–C10": 1.42, "Mo1–C12": 2.32, "C2–C12": 1.42, "C10–C12": 1.42, "C14–O15": 1.31, "Mo1–C16": 2.1, "C16–O17": 1.36}, "bader_charge_e": -1.99, "bader_charges_e": {"Mo1": 0.75, "C2": -0.09, "C4": -0.11, "C6": -0.11, "C8": -0.1, "C10": -0.12, "C12": -0.11, "C14": -0.08, "O15": -1.1, "C16": -0.25, "O17": -1.07}, "work_function_eV": {"clean": 4.84, "with_it": 4.28}, "d_band_centre_of_the_bonded_atoms_when_clean_eV": -0.2, "largest_move_of_a_slab_atom_Å": 0.2, "wavenumbers_cm-1": "24 35 57 64 135 142 150 229 251 272 293 310 328 333 337 386 391 403 419 464 501 587 591 609 746 824 832 877 895 925 956 988 992 997 1052 1121 1129 1133 1193 1314 1361 1417 1423 1462 1470 3083 3093 3102 3107 3112 3119", "structure_Å": "Mo1 0.00 0.00 2.14; C2 -0.69 0.76 4.22; H3 -0.89 1.81 4.45; C4 -1.74 -0.05 3.69; H5 -2.73 0.37 3.54; C6 -1.48 -1.40 3.35; H7 -2.28 -2.04 2.97; C8 -0.17 -1.94 3.51; H9 0.03 -2.97 3.22; C10 0.88 -1.11 3.99; H11 1.89 -1.50 4.04; C12 0.62 0.24 4.36; H13 1.43 0.87 4.71; C14 3.12 -0.18 1.34; O15 3.31 -1.35 1.89; C16 -0.51 1.91 1.42; O17 -0.96 3.14 1.79; Mo(s) -1.72 0.94 -0.05; Mo(s) -0.71 -1.57 0.07; Mo(s) 1.19 1.05 0.19; Mo(s) 1.95 -1.56 0.10; Mo(s) 3.90 1.08 0.00; Mo(s) 4.74 -1.61 0.12; Mo(s) 0.24 3.55 0.05; Mo(s) -2.51 3.62 0.14"}}, "notes": ["Whatever has over nine atoms other than H is in a wider cell than the rest. Each energy is taken against its own cell's clean slab."], "doubts": ["Some of these results are doubtful; see the notes after them."], "notes_on_the_results": {"doubts": ["Mo(C6H6)(CO)* has a ring that lies on the slab, and holds its Mo by only one carbon, so it's well on the way to splitting.", "On a rigid slab the saddle has no imaginary mode, so its lowest one is left out of the rates."]}, "run_times": ["a search for a fragment's poses with the learned potential PET-MAD (117 atoms): 1,048 s on 16 vCPUs (AMD EPYC).", "a search for a step's saddles with the learned potential PET-MAD (117 atoms): 1,480 s on 16 vCPUs (AMD EPYC).", "rev-vdW-DF2 search for a saddle and its ends in our DFT code, with the learned potential PET-MAD choosing the steps, 2 runs (117 atoms): 1,333 to 3,114 s each on 16 vCPUs (AMD EPYC).", "rev-vdW-DF2 relaxation of a slab in our DFT code (100 atoms): 112 s on 16 vCPUs (AMD EPYC).", "rev-vdW-DF2 single point on a slab in our DFT code, with a search for lower electronic states, 3 runs (100 to 117 atoms): 64 to 795 s each on 16 vCPUs (AMD EPYC).", "r²SCAN+rVV10 single point on a slab in our DFT code, with a search for lower electronic states, 2 runs (100 to 117 atoms): 253 to 430 s each on 16 vCPUs (AMD EPYC).", "optB88-vdW single point on a slab in our DFT code, with a search for lower electronic states, 2 runs (100 to 117 atoms): 78 to 147 s each on 16 vCPUs (AMD EPYC).", "RPBE single point on a slab in our DFT code, with a search for lower electronic states, 2 runs (100 to 117 atoms): 63 to 146 s each on 16 vCPUs (AMD EPYC).", "searches for saddles and their ends with a learned potential, and not DFT (117 atoms): 26 s on one shared H100.", "rev-vdW-DF2 force constants of an adsorbate by finite differences in our DFT code, 3 runs (117 atoms): 1,281 to 2,276 s each on 16 vCPUs (AMD EPYC)."]}